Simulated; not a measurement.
{"formula": "PbO", "space_group": "P4/nmm", "property": "relaxed structure and ground state", "method": {"name": "r²SCAN+D3", "program": "dft", "in_general": "The crystal is relaxed with density functional theory in a plane-wave PAW code, using r²SCAN+D3, with spin. That is r²SCAN, a meta-GGA functional, with the D3(BJ) correction for dispersion forces. DFT starts from a learned potential's guess (PET-MAD or PET-OMat) where that lies near the starting structure, and from the starting structure too where the guess goes far. A few collinear magnetic orders are tried wherever a moment survives, and the relaxation keeps the starting symmetry unless such an order lowers it. All this is at 0 K, for perfectly ordered crystals, without zero-point energy, spin–orbit coupling or a Hubbard U. D3 adds an attraction between pairs of atoms, whose strength goes by their elements and their numbers of neighbours. It is used with Becke–Johnson damping and without its three-body term. D4 has one, but its pair terms differ too, since they depend on charges and have other fitted numbers. In the binding between layers, chains or molecules, that difference outweighed the triples in about half of 38 crystals that we compared. For some elements the pairs' strength can change abruptly with the number of neighbours, which put steps of up to 75 meV per atom in the energies of their measured crystals as we scaled the cells. Such steps turned up with Cr, Mn, Fe, Co, Ni, Ge, Mo, Tc, Ru, Pd, In, Sn, W, Re, Tl and Pb, though seldom with some of them.", "caveats": ["Spin–orbit coupling, which is left out, may narrow this gap. In our tests on 186 insulators with lead, pooled over methods from PBE and r²SCAN to hybrids and G₀W₀, it took 0.3 eV off the gap in the median, and up to 1.4."]}, "notes": ["The dispersion term of r²SCAN+D3 can change abruptly with an atom's number of neighbours. As we scaled measured crystals' cells, this put steps of up to 6 meV per atom in the energies of some with Pb. We didn't check this crystal or its elements' references for such a step. One could make its cell and energy wrong."], "values": {"volume_Å3_per_atom": 20.11, "density_g_per_cm3": 9.22, "formation_energy_eV_per_atom": -1.26, "band_gap_eV": 1.6, "least_direct_gap_eV": 2.71, "magnetic_order": "none"}, "structure": {"origin_choice": 2, "cell": {"a": 3.981, "c": 5.075}, "sites": [["Pb", "2c", 0.25, 0.25, 0.2334], ["O", "2a", 0.75, 0.25, 0]], "relaxed_in": "r²SCAN+D3", "starting_structure": "a measured one from the Crystallography Open Database", "before_relaxation": {"space_group": "P4/nmm", "origin_choice": 2, "cell": {"a": 3.974, "c": 5.022}, "sites": [["Pb", "2c", 0.25, 0.25, 0.2356], ["O", "2a", 0.75, 0.25, 0]]}}, "measured": ["Measured at 295 K: a = 3.974 Å and c = 5.022 Å (Boher et al., Journal of Solid State Chemistry, 1985; COD 9012701). The relaxed volume is 1.4% larger. In the measured cell, the relaxed fractional coordinates put every atom within 0.02 Å of its measured place."], "notes_on_the_results": {"notes": ["Relaxed PbO: space group P4/nmm, 4 atoms in the primitive cell, 20.11 Å³ per atom, 9.22 g/cm³", "Neighbours: Pb has 4 O at 2.32 Å [PbO₄, all to one side, with angles of 75 and 118°]. O has 4 Pb at 2.32 Å. The shortest Pb–Pb distance is 3.68 Å.", "The strongest bonds, judged by their lengths, form layers, and the shortest contact between those is Pb–Pb at 3.90 Å.", "Formation energy: −1.260 eV per atom, from fcc Pb (space group Fm-3m) and O₂ molecules.", "Magnetism: no moments survive from a start with parallel spins.", "Band gap (r²SCAN+D3): 1.60 eV, indirect, from Γ to M. The least direct gap is 2.71 eV, at a point near k = (0, 0, 0.13). Spin–orbit coupling, which is left out, may narrow this gap. In our tests on 186 insulators with lead, pooled over methods from PBE and r²SCAN to hybrids and G₀W₀, it took 0.3 eV off the gap in the median, and up to 1.4. Here k is in the reciprocal axes of the conventional cell."]}, "run_times": {"this_calculation": ["r²SCAN+D3 single point (4 atoms, 96 k-points, spin-polarised): 8 s on 4 vCPUs (Intel Xeon).", "r²SCAN+D3 relaxation, 3 runs (4 atoms): from 7 s (96 k-points, 2 steps) to 23 s (96 k-points, 11 steps) on 4 vCPUs (Intel Xeon), summing to 38 s.", "r²SCAN+D3 single point with band energies, 2 runs (4 atoms, 96 k-points): 3 s (bands at 89 k-points) and 3 s (bands at 12 k-points) on 4 vCPUs.", "s-dftd3, D3 dispersion energies at several volumes (4 atoms): 1 s on 4 vCPUs (AMD EPYC).", "Together these used 3.5 vCPU-minutes."]}}